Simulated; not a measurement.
{"material": "amorphous Sb₂₃Ge₉In₅Se₆₃", "family": "infrared chalcogenide glasses", "design": {"base": "Se", "second": "In", "second_percent": 5, "third": "Sb", "third_percent": 23, "fourth": "Ge", "fourth_percent": 9}, "nominal_atomic_percent": {"Ge": 9.0, "In": 5.0, "Sb": 23.0, "Se": 63.0}, "method": "A learned potential (a NEP) cooled 6 melts of about 100 atoms (starting temperature 1200 K) at 0.7 K/ps, under 0.3 GPa, and another, PET-MAD, annealed them. r²SCAN+rVV10 then relaxed each glass's atoms and volume at 0 K. The melts were cooled under a load, which was chosen to bring six trial glasses near their measured densities. So fast a quench leaves more disorder than a real glass has, and the composition may really crystallise or unmix. The cells were relaxed in r²SCAN+rVV10 at one k-point, without spin, first by VASP and then more tightly by our DFT code, which moved a cell's atoms by up to 0.84 Å. The density, the neighbours, the spectrum and HSE06's levels are our DFT code's, of the cells as it left them. The moduli, the formation energy and any dielectric constant are VASP's, of the cells as VASP had left them. A cell counts as relaxed if no force is over 0.15 eV/Å. A learned potential proposes how the ions follow a strain or a field, and directions in which it slides are pinned. That can leave one cell's modulus a fifth too high. The moduli are Voigt's averages, an upper bound. Neighbours are counted within 0.4 Å of the sum of their covalent radii but not across four-membered rings, and their means are over the atoms. The mean bond length averages each kind of bond's median. The formation energy is from the elements' crystals and molecules, whose runs had their own cutoff and k-meshes, with no correction. The electrons' responses are plain r²SCAN's. The spectrum is our DFT code's, of independent electrons on a 2×2×2 mesh, with the empty bands raised by HSE06's shift. Tauc's line is fitted where α is 100,000 to 400,000 per cm. The index is at 1550 nm, from that spectrum alone. The index leaves out the defects' absorption, below the Tauc gap or under 0.25 eV in r²SCAN. From that cut up to the foot of the range of Tauc's fit, or to 0.2 eV above the cut if that is higher, ε₂ is capped by a curve of Tauc's form, (1 − cut/E)², which is scaled to meet the spectrum there, so that ε₂ falls to zero with no step. That shape is a choice. The index's standard error holds the cut and the cap still. A nearly gapless cell's index can be a fifth from the others'. In plain r²SCAN the mean gap of the cells is 0.84 eV at Γ, but 0.73 eV on the spectrum's mesh, so a gap at Γ can overstate a cell's band gap.", "check_against_measurements": {"summary": "Against measurements on chalcogenide films and glasses, this method's mean error, and its root-mean-square error in a change, were: density 3% low and 4% (32 cases, and 1 with no value); Young's modulus 14% low and 20% (32 cases); index 7% high and 11% (18 cases); dielectric constant κ 4% high and 24% (8 cases, and 2 with no value); Tauc gap 22% low and 29% (27 cases). Over amorphous materials of all sorts, they were 1% high and 2% for 50 bond lengths, and 1% high and 13% for 53 coordination numbers. Between like materials the Tauc gap did no better than predicting no change. There were too few cases to judge dielectric constant κ. No formation energy or thermal conductivity was compared. The check didn't have the cap on the spectrum, or our DFT code's relaxation, spectra and levels, so the errors with those are untested.", "properties": {"density": {"bar": "met", "least_change_taken_as_resolved": "10%"}, "Young's modulus": {"bar": "missed, with an error in a change of 20%, against a bar of 13% and 44% for predicting no change", "least_change_taken_as_resolved": "22%"}, "refractive index": {"bar": "missed, with an error in a change of 11%, against a bar of 3.5% and 22% for predicting no change", "least_change_taken_as_resolved": "13%"}, "mean bond length": {"bar": "missed, with an error in a change of 2.7% among films, against a bar of 2% and 22% for predicting no change", "least_change_taken_as_resolved": "4%"}, "mean coordination number": {"bar": "missed, with an error in a change of 13% (15% among films), against a bar of 10% and 69% for predicting no change", "least_change_taken_as_resolved": "17%"}}, "failed": {"Tauc gap, between like materials": "an error in a change of 29%, against a bar of 9% and 24% for predicting no change"}}, "density_g_per_cm3": {"mean": 4.945, "standard_error": 0.029, "cells": 6}, "youngs_modulus_gpa": null, "refractive_index": {"mean": 2.876, "standard_error": 0.022, "cells": 6}, "static_dielectric_constant": {"mean": 16.611, "standard_error": 0.43, "cells": 3}, "tauc_gap_ev": {"mean": 1.62, "standard_error": 0.041, "cells": 6}, "mean_coordination": {"mean": 2.697, "standard_error": 0.023, "cells": 6}, "mean_bond_length_angstrom": {"mean": 2.563, "standard_error": 0.006, "cells": 6}, "formation_energy_ev_per_atom": {"mean": -0.242, "standard_error": 0.003, "cells": 6}, "reuss_lower_bound_on_youngs_modulus_gpa": null, "neighbours": {"Ge": {"Se": {"number": 4.0, "median_distance_angstrom": 2.37}}, "In": {"Se": {"number": 4.6, "median_distance_angstrom": 2.663}}, "Sb": {"Se": {"number": 3.196, "median_distance_angstrom": 2.633}}, "Se": {"Ge": {"number": 0.571, "median_distance_angstrom": 2.37}, "In": {"number": 0.365, "median_distance_angstrom": 2.663}, "Sb": {"number": 1.167, "median_distance_angstrom": 2.633}, "Se": {"number": 0.074, "median_distance_angstrom": 2.364}}}, "spectrum": {"note": "Near and below the gap it includes the defect states that so fast a quench leaves. There one cell's transition can dominate, and so coarse a mesh can exaggerate it. Points that those lowest transitions dominate are left out.", "photon_energy_ev": [1.1, 1.6, 2.1, 2.6, 3.1, 3.6, 4.1, 4.6], "epsilon_2": [0.675, 0.538, 2.165, 5.654, 8.848, 10.561, 10.915, 10.411]}, "each_cells_hse06_gap_between_levels_at_gamma_ev": [1.179, 0.967, 0.738, 0.71, 1.858, 1.753], "hse06_shift_of_the_spectrum_ev": 0.437, "each_cells_refractive_index": [2.972, 2.882, 2.85, 2.827, 2.84, 2.884], "notes_on_the_results": {"why_null": "Values of youngs_modulus_gpa and reuss_lower_bound_on_youngs_modulus_gpa that aren't known to be sound are left out.", "remarks": ["Cell 1 gave no response to a field. As VASP had left it, its gap in r²SCAN is under 0.25 eV, which is too narrow for a finite field.", "HSE06's highest filled and lowest empty levels at Γ may be a defect's.", "HSE06's shift is how much further apart it puts the six levels on each side of the gap, on average, than r²SCAN does.", "Tauc's line is fitted to the cells' mean r²SCAN spectrum of independent electrons, raised by HSE06's shift, where α is 100,000 to 400,000 cm⁻¹.", "The cells that have a spectrum have a mean density of 4.945 g/cm³.", "The index depends on the place and the shape of its cut. With a linear ramp from 0.2 eV below the cut to 0.2 eV above it, in place of the cap, it would be 2.890."]}, "run_times": ["melt and quench on a learned NEP in LAMMPS, and an anneal on PET-MAD-S 1.6, 6 runs (100 atoms): 1,105 to 1,204 s each on 4 vCPUs (AMD EPYC).", "r²SCAN+rVV10 relaxation in our DFT code, 6 runs (100 atoms): 115 to 187 s each on 8 vCPUs (AMD EPYC).", "r²SCAN optical spectrum and HSE06 levels in our DFT code, 6 runs (100 atoms): 128 to 225 s each on 16 vCPUs (AMD EPYC, Intel Xeon)."]}